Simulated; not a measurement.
{"formula": "YTaO4", "space_group": "P2/c", "property": "point defect", "of": {"defect": "interstitial Ta"}, "method": {"name": "HSE06 supercell at one k-point, with the atoms held where r²SCAN left them after a search in PBEsol, and corrected for its size", "program": "VASP 6.6.1, with our DFT code for the band gap and the permittivities, and pydefect 0.10.1 for the correction", "known_error": "This sort of defect wasn't checked systematically, but donors' levels deeper than 0.1 eV were 0.3 eV from measured ones on average, and anion vacancies' 0.5 eV."}, "notes": ["Charges from +5 to −1 were calculated, in a supercell of 72 atoms whose images lie 9.5 Å apart. There, at one mean-value k-point, away from Γ, VASP relaxed 17 defect structures with PBEsol, and then, with r²SCAN, the best at each charge that the defect held. A relaxation stops, often at its first step in the second functional, once it is predicted to gain under 4 meV more in the first or 8 meV in the second, and that gain is counted. One that runs out of steps may have up to 50 meV left. The size correction (after Kumagai and Oba) uses a static permittivity of 13 to 21 by axis.", "Each charge's spin was chosen in PBEsol, at a k-point that splits degenerate levels, so a higher one may be the true one. Only its likeliest places were calculated, so a lower one may have been missed. Only the nearest neighbours are listed, so longer bonds may be left out.", "The remaining notes are on the crystal's structure and ground state.", "In a wide-gap oxide of Ti, V, Nb, Ta, Mo or W, the gap in r²SCAN is typically 0 to 15% below the measured edge of absorption, by our tests."], "caution": "Some of these results are doubtful; see the notes after them.", "values": {"host_band_gap_eV": 5.67, "stable_charges": [5, 4, 3, 2, 1, 0, -1], "transition_levels": [{"charges": "+5/+4", "above_valence_band_eV": 2.63, "below_conduction_band_eV": 3.05}, {"charges": "+4/+3", "above_valence_band_eV": 3.04, "below_conduction_band_eV": 2.63}, {"charges": "+3/+2", "above_valence_band_eV": 3.22, "below_conduction_band_eV": 2.45}, {"charges": "+2/+1", "above_valence_band_eV": 3.64, "below_conduction_band_eV": 2.04}, {"charges": "+1/0", "above_valence_band_eV": 4.46, "below_conduction_band_eV": 1.22}, {"charges": "0/-1", "above_valence_band_eV": 4.74, "below_conduction_band_eV": 0.94}]}, "structure": {"cell": {"a": 5.115, "b": 5.459, "c": 5.305, "beta": 96.46}, "sites": [["Y", "2e", 0, 0.234, 0.25], ["Ta", "2f", 0.5, 0.6947, 0.25], ["O", "4g", 0.2512, 0.0841, 0.5994], ["O", "4g", 0.2683, 0.4367, 0.9925]], "relaxed_in": "r²SCAN", "starting_structure": "a measured one from the Crystallography Open Database"}, "ground_state": {"method": "r²SCAN", "program": "our DFT code", "energy_above_hull_meV_per_atom": 0, "magnetic_order": "none"}, "notes_on_the_results": {"notes": ["VASP then ran HSE06 on seven of the defect's structures and on the perfect cell, with the atoms held. Those are the states that were stable in r²SCAN or might become so, and the hybrid hasn't tested any other charge. The valence-band top is the perfect cell's highest level, moved by r²SCAN's step from its k-point to the true top, and the gap of 5.7 eV is HSE06's by our DFT code. These values leave out spin–orbit coupling, which narrows the ground state's gap by 0.03 eV.", "As the Fermi level rises through the gap, the defect's charge goes from +5 to +4, then +3, then +2, then +1, then 0, then −1. (+5/+4) lies 2.63 eV above the valence-band top and 3.05 eV below the conduction-band bottom. (+4/+3) lies 3.04 eV above the valence-band top and 2.63 eV below the conduction-band bottom. (+3/+2) lies 3.22 eV above the valence-band top and 2.45 eV below the conduction-band bottom. (+2/+1) lies 3.64 eV above the valence-band top and 2.04 eV below the conduction-band bottom. (+1/0) lies 4.46 eV above the valence-band top and 1.22 eV below the conduction-band bottom. (0/−1) lies 4.74 eV above the valence-band top and 0.94 eV below the conduction-band bottom.", "Counting from the valence-band top, the study from r²SCAN's energies, in the same gap, has (+5/+4) at 2.62 eV; (+4/+3) at 2.95 eV; (+3/+2) at 3.18 eV; (+2/+1) at 3.59 eV; (+1/0) at 4.44 eV; (0/−1) at 4.73 eV.", "At a charge of +3, it has 6 O at 1.99 to 2.25 Å. At a charge of +2, with one unpaired electron and 53% of the atoms' spin on one Ta, it has 7 O at 2.07 to 2.34 Å. At a charge of +4, with one unpaired electron and 82% of the atoms' spin on two Ta, it has 6 O at 1.91 to 2.15 Å. At a charge of +1, it has 7 O at 2.10 to 2.38 Å. At a charge of +5, it has 6 O at 1.91 to 2.00 Å.", "Where Ta has a partly filled d or f shell, its levels are less sure, since its structures and spins are r²SCAN's, and a hybrid too can misplace such a shell. At a charge of +5 the correction for the cell's size is 4.1 eV. It takes the charge as a point, and hasn't been tested here at so high a charge, so what rests on that state is less sure than usual.", "The charge +3 is stable by only 0.09 eV, which is within this method's error, so it may not be stable at all. In such a compound of Ta, HSE06's gap may be too wide as well as too narrow, and the levels' depths err with it."]}, "run_times": {"this_property": ["Our DFT code, r²SCAN single point (12 atoms, 72 k-points): 7 s on 4 vCPUs (AMD EPYC).", "Our DFT code, HSE06 single point with band energies (12 atoms, 40 k-points, bands at 4 k-points): 84 s on 16 vCPUs (Intel Xeon).", "Our DFT code, r²SCAN single point with band energies (12 atoms, 126 k-points, bands at 4 k-points): 8 s on 4 vCPUs (AMD EPYC).", "Our DFT code, r²SCAN DFPT Γ-point phonons, permittivity and Born charges with their ground state (12 atoms, 72 k-points, further k-points of its own for the field's response): 16 s on 16 vCPUs (AMD EPYC).", "pydefect, finite-size charge corrections, 27 runs: 2 to 3 s each on 4 vCPUs, summing to 64 s.", "Its runs, timed or not, include those on the perfect crystal, and the semilocal search for the defect's structures."]}}